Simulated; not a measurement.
{"formula": "SrFeOS", "space_group": "P2_1/m", "property": "electric field gradients and quadrupole couplings", "method": {"name": "r²SCAN", "program": "dft", "known_error": "In our tests on 74 crystals, none a known magnet or with a U, 83 quadrupole couplings lay typically 10% from the measured ones, but small ones can be far off, and in four salts with nearly degenerate d orbitals Fe's Mössbauer splittings were mostly 1.6 to 3 times too large."}, "notes": ["The gradients are for atoms at rest. Vzz is the tensor's principal value of largest size. A coupling is the size of eQVzz/h, for the isotope's tabulated quadrupole moment Q (Stone, IAEA, INDC(NDS)-0833, 2021).", "The gradients are those of the magnetic state, whose order, uneven filling of the orbitals or slight distortion can give a site a gradient or an asymmetry that the structure's symmetry forbids. Where it makes a site's atoms differ, the largest is given. An NQR line leaves out the hyperfine field of that order, which would split it.", "The remaining notes are on the crystal's structure and ground state.", "r²SCAN can choose the wrong magnetic order, or give one to a crystal that really has none.", "r²SCAN puts the magnetic metals Cr, Fe and Co too low in energy beside many of their compounds, so this crystal's energy above the hull may be too high."], "caution": "The crystal's structure or ground state is in some doubt; see the notes after the results.", "structure": {"cell": {"a": 3.746, "b": 4.471, "c": 8.614, "beta": 96.86}, "sites": [["Sr", "2e", 0.1865, 0.25, 0.3108], ["Fe", "2e", 0.2647, 0.25, 0.9417], ["O", "2e", 0.7853, 0.25, 0.0307], ["S", "2e", 0.295, 0.25, 0.6641]], "relaxed_in": "r²SCAN", "starting_structure": "a calculated one from the Open Quantum Materials Database"}, "values": {"sites": {"Sr": {"Vzz_1e21_V_per_m2": 6.56, "asymmetry": 0.58, "isotope": "87Sr", "quadrupole_coupling_size_MHz": 48.4, "highest_NQR_line_MHz": 7.85}, "Fe": {"Vzz_1e21_V_per_m2": 12.3, "asymmetry": 0.02}, "O": {"Vzz_1e21_V_per_m2": -3.45, "asymmetry": 0.72, "Vzz_axis": "at 67° to its shortest bond (to Fe)", "isotope": "17O", "quadrupole_coupling_size_MHz": 2.14, "highest_NQR_line_MHz": 0.592}, "S": {"Vzz_1e21_V_per_m2": 4.39, "asymmetry": 0.32, "isotope": "33S", "quadrupole_coupling_size_MHz": 7.36, "highest_NQR_line_MHz": 3.75}}}, "ground_state": {"method": "r²SCAN", "program": "dft", "energy_above_hull_meV_per_atom": 220, "magnetic_order": "antiferromagnetic", "kind_of_order_is_decided_in_this_method": false}, "notes_on_the_results": {"notes": ["By Löwdin's projections, O's p orbital along the axis of Vzz holds 1.76 electrons, and the two across it 1.70 each on average. These counts move charge from anions to cations, so they compare only between sites with like neighbours, and to about 0.03 electron. In our tests an imbalance of under 0.2 electron followed the gradient poorly.", "The remaining notes are on the crystal's structure and ground state.", "The crystal's relaxation began in space group P4/nmm with 8 atoms in the primitive cell, and didn't keep that symmetry.", "The magnetic order is undecided, since the states that were compared may fill their orbitals differently.", "Against the structure on which the magnetic orders were first compared, the lowest one's relaxation strains the crystal by up to 12.2% and shifts atoms by up to 0.30 Å.", "Without a U, the gap in r²SCAN of a compound with moments on an open d shell can be several times too narrow."]}, "run_times": {"this_property": ["r²SCAN single point with electric field gradients (16 atoms, 140 k-points, spin-polarised): 34 s on 16 vCPUs (AMD EPYC).", "r²SCAN single point (16 atoms, 140 k-points, spin-polarised): 58 s on 16 vCPUs (AMD EPYC).", "Together these used 25 vCPU-minutes."]}}